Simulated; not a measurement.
{"formula": "La8Mg2In", "space_group": "C2/m", "property": "orbital make-up of the electronic states", "method": {"name": "r²SCAN, with Löwdin's projections of the states", "program": "our DFT code", "known_error": "In our tests on 61 crystals, our DFT code and VASP agreed within 0.05 eV on a centre and 1 point on a share nine times in ten, but another choice of orbitals often changes a share by 10 to 60% of itself, and typically moves a centre by 0.1 eV, or by 0.3 for an early metal's d and 0.7 for a metal's p."}, "notes": ["Our DFT code projects the states on free atoms' orbitals, made orthogonal by Löwdin's method, and our own script averages over energy, so counts and shares are approximate.", "A shell's centre is the mean energy of the middle 80% of its filled states, over all its element's atoms, and its marks are the means around their 10% and 90% points. Its count includes its share of the bonds, so a formally empty shell has one too.", "Energies are from the Fermi level, and states are counted down to −12 eV, or −17 for La 5d, In 5s and In 5p. A shell may have gaps between its marks, so its centre is a mean and needn't be a level. Weight in a distant band can pull a mark far out, and the centre too.", "Densities of states are of both spins, and are converged to about 5%, except beside narrow peaks and in dips. Those at the Fermi level are averaged over about 0.1 eV, so beside a steep edge they take in its tail.", "The rest of the states lies in shells that aren't named, such as most elements' outer s, or in no orbital, as between the atoms. Most metals' empty p shells aren't projected on, so their neighbours' counts and shares take in part of that weight.", "The d shell of La is wide enough to take in part of the neighbours' states, so its weight in the filled states and at the Fermi level can be too high.", "The f shell of La is empty in the free atom, so its count is mixed in from other states, and its weight in the filled states and at the Fermi level depends much on the projection.", "These states are calculated without spin–orbit coupling, which would split In 5p."], "structure": {"cell": {"a": 17.321, "b": 5.611, "c": 9.084, "beta": 121.07}, "sites": [["La", "4i", 0.0889, 0, 0.4423], ["La", "4i", 0.1817, 0, 0.9519], ["La", "4i", 0.3638, 0, 0.8156], ["La", "4i", 0.4278, 0, 0.2791], ["Mg", "4i", 0.2702, 0, 0.3876], ["In", "2a", 0, 0, 0]], "relaxed_in": "r²SCAN", "starting_structure": "a calculated one from the Alexandria database"}, "values": {"filled_shells": {"La 5d": {"electrons_per_atom": 2.4, "centre_eV": -0.96, "lower_mark_eV": -2.4, "upper_mark_eV": -0.2}, "La 4f": {"electrons_per_atom": 0.1, "centre_eV": -0.62, "lower_mark_eV": -1.6, "upper_mark_eV": -0.1}, "In 5s": {"electrons_per_atom": 1.3, "centre_eV": -5.31, "lower_mark_eV": -5.5, "upper_mark_eV": -4.0}, "In 5p": {"electrons_per_atom": 2.2, "centre_eV": -1.31, "lower_mark_eV": -2.2, "upper_mark_eV": -0.4}}, "states_at_the_fermi_level_per_eV_per_atom": 1.04, "mean_states_per_eV_per_atom_in_ranges_from_the_fermi_level": {"−1.5 to 0 eV": 1.23, "−0.3 to 0 eV": 1.1, "0 to 0.3 eV": 0.94, "0 to 1.5 eV": 1.5}, "shares_at_the_fermi_level_percent": {"La 5d": 72, "La 4f": 8, "In 5p": 4, "the rest": 15}, "states_at_the_fermi_level_per_eV_per_atom_of_its_element": {"La 5d": 1.03, "La 4f": 0.11, "In 5s": 0.042, "In 5p": 0.5}}, "ground_state": {"method": "r²SCAN", "program": "our DFT code", "energy_above_hull_meV_per_atom": 35, "magnetic_order": "none"}, "notes_on_the_results": {"notes": ["Within 1.5 eV of the Fermi level the density of states, per eV and atom and averaged over about 0.1 eV, is highest (2.55) at the upper end of that range. Within 1.5 eV of the Fermi level it is lowest (0.82) at the lower end of that range."]}, "run_times": {"this_property": ["Our DFT code, r²SCAN single point with density of states (11 atoms, 245 k-points, 1,521-point k-mesh for the density of states): 95 s on 16 vCPUs (AMD EPYC)."]}}